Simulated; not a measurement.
{"formula": "Ti2AuAl3", "space_group": "P6_3/mmc", "property": "magnetic ground state among collinear orders", "method": {"name": "r²SCAN", "program": "dft", "known_error": "On metals with no moment on V to Ni or in an f shell in our tests, it told rightly whether a magnet has a net moment or is an antiferromagnet in 4 of 7, gave moments to 7 of 18 that have no magnetic order, and made weak magnets' moments several times too large. Its competing phases and elements may have used any of our builds. Put on one zero, their energies agreed within 0.13 meV per atom in nine of ten, but about one magnetic run in fifty ended in another state."}, "notes": ["The moments are spins alone, and a site's is that within a sphere whose radius is about 0.4 of its atom's shortest bond.", "The values with spin–orbit coupling rest on a further run, with no atom moved and the spins started along c. All the others leave it out.", "r²SCAN can give a metal moments that are too large, or that the real one lacks, and can choose the wrong order."], "caution": "Some of these results are doubtful; see the notes after them.", "structure": {"cell": {"a": 5.217, "c": 8.168}, "sites": [["Ti", "4f", "1/3", "2/3", 0.073], ["Au", "2a", 0, 0, 0], ["Al", "6h", 0.8276, 0.6552, 0.25]], "relaxed_in": "r²SCAN", "starting_structure": "a calculated one from the Alexandria database"}, "values": {"magnetic_order": "ferromagnetic", "kind_of_order_is_decided_in_this_method": false, "net_moment_μB_per_formula_unit": 1.59, "magnetisation_T": 0.19, "site_moments_μB": {"Ti": 0.63}, "spin_polarisation_at_fermi_level_percent": -43, "with_spin_orbit": {"sizes_of_spin_moments_μB": {"Ti": 0.65}, "net_spin_moment_μB_per_formula_unit": 1.63}, "without_it_on_the_same_k_points": {"sizes_of_spin_moments_μB": {"Ti": 0.66}, "net_spin_moment_μB_per_formula_unit": 1.65}, "list_of_orders": [{"order": "parallel spins", "energy_meV_per_magnetic_atom": 0}, {"order": "spins opposed in all of the Ti–Ti pairs at 2.89 Å, 1/3 at 3.24 Å and all at 6.14 Å", "energy_meV_per_magnetic_atom": 8.3}, {"order": "spins opposed in none of the Ti–Ti pairs at 2.89 Å, 1/3 at 3.24 Å and 2/3 at 6.14 Å", "energy_meV_per_magnetic_atom": 12.6}, {"order": "spins opposed in all of the Ti–Ti pairs at 2.89 Å, none at 3.24 Å and none at 6.14 Å", "energy_meV_per_magnetic_atom": 12.8}]}, "ground_state": {"method": "r²SCAN", "program": "dft", "energy_above_hull_meV_per_atom": 0}, "notes_on_the_results": {"notes": ["By their coarse meshes of k-points, the list's energies can be several meV off.", "The polarisation is averaged over about 0.1 eV, and is negative since it favours the minority spin.", "The magnetic order is undecided, since the lowest states are too close to rank with confidence. One of them has opposed spins and no net moment, and the values are for another.", "This is the lowest state found from ten collinear starts. The list's distances and energies, per Ti, are from rougher runs with fewer k-points, on the structure relaxed from parallel spins. With the two compared states relaxed and with the full k-points, the best other state lies 3.2 meV per Ti higher. The list leaves out further states, from +17.6 up."]}}